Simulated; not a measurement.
{"formula": "Sr2MgWO6", "space_group": "I4/m", "property": "point defect", "of": {"defect": "W vacancy"}, "method": {"name": "HSE06 supercell at one k-point, with the atoms held where r²SCAN left them after a search in PBEsol, and corrected for its size", "program": "VASP 6.6.1, with our DFT code for the band gap and the permittivities, and pydefect 0.10.1 for the correction", "known_error": "This sort of defect wasn't checked systematically, but donors' levels deeper than 0.1 eV were 0.3 eV from measured ones on average, and anion vacancies' 0.5 eV; it binds localised holes less deeply than our study in r²SCAN, by up to 2 eV in the widest gaps."}, "notes": ["Charges from +4 to −6 were calculated, in a supercell of 60 atoms whose images lie 9.7 Å apart. There, at one mean-value k-point, away from Γ, VASP relaxed 89 defect structures with PBEsol, and then, with r²SCAN, the best at each charge that the defect held. A relaxation stops, often at its first step in the second functional, once it is predicted to gain under 4 meV more in the first or 8 meV in the second, and that gain is counted. One that runs out of steps may have up to 50 meV left. The size correction (after Kumagai and Oba) uses a static permittivity of 19 to 22 by axis.", "Each charge's spin was chosen at a k-point that splits degenerate levels, and in PBEsol unless another came close there, so a higher one may be the true one. Only the nearest neighbours are listed, so longer bonds may be left out.", "The remaining notes are on the crystal's structure and ground state.", "In a wide-gap oxide of Ti, V, Nb, Ta, Mo or W, the gap in r²SCAN is typically 0 to 15% below the measured edge of absorption, by our tests."], "caution": "Some of these results are doubtful; see the notes after them.", "values": {"host_band_gap_eV": 4.46, "stable_charges": null, "transition_levels": [{"charges": "+4/+3", "above_valence_band_eV": 0.5, "below_conduction_band_eV": 3.95}, {"charges": "+3/+2", "above_valence_band_eV": 1.21, "below_conduction_band_eV": 3.24}, {"charges": "+2/-2", "above_valence_band_eV": null, "below_conduction_band_eV": null}, {"charges": "-2/-6", "above_valence_band_eV": null, "below_conduction_band_eV": null}]}, "structure": {"cell": {"a": 5.57, "c": 7.971}, "sites": [["Sr", "4d", 0, 0.5, 0.25], ["Mg", "2a", 0, 0, 0], ["W", "2b", 0, 0, 0.5], ["O", "4e", 0, 0, 0.259], ["O", "8h", 0.2238, 0.2946, 0]], "relaxed_in": "r²SCAN", "starting_structure": "a calculated one from the Materials Project"}, "ground_state": {"method": "r²SCAN", "program": "our DFT code", "energy_above_hull_meV_per_atom": 0, "magnetic_order": "none"}, "notes_on_the_results": {"notes": ["VASP then ran HSE06 on twelve of the defect's structures and on the perfect cell, with the atoms held. Those are the states that were stable in r²SCAN or might become so, and the hybrid hasn't tested any other charge. The valence-band top is the perfect cell's highest level, moved by r²SCAN's step from its k-point to the true top, and the gap of 4.5 eV is HSE06's by our DFT code. These values leave out spin–orbit coupling, which narrows the ground state's gap by 0.02 eV.", "The study in r²SCAN has these doubts. The closed shell at a charge of 0 came out unstable beside a stable open one, from whose structure it wasn't started. So a lower form or spin of it may have been missed, and its energy and levels aren't settled. That charge may be the lowest in mid-gap, so the energy there isn't settled. With the Fermi level at the conduction-band bottom, Mg on W's site and a distant vacancy of Mg together may cost less, so there this vacancy may turn into such a pair. By this method a hole also traps itself in the perfect crystal, by 0.57 eV, so no more than the rest of its depth binds it to the defect. The hybrid ran only on its structures, so a level beside a charge of 0 isn't settled here either.", "A hybrid can put a charge's structures and spins in another order than r²SCAN does, and tends to favour bonds between anions. So any other one that r²SCAN had relaxed was to be repeated too, if by r²SCAN's differences of energy it would come within 0.2 eV of being stable in HSE06, or within 0.8 eV where it has more such bonds than r²SCAN's choice. That added two runs, at a charge of +2 and −4. For the charge of +2, a state with one more such bond and no unpaired electron lies 0.22 eV below the first one that HSE06 ran, and takes its place. r²SCAN had put it about as low as its own choice.", "As the Fermi level rises through the gap, the defect's charge seems to go from +4 to +3, then +2, then −2, then −6. (+4/+3) lies 0.50 eV above the valence-band top and 3.95 eV below the conduction-band bottom. (+3/+2) lies 1.21 eV above the valence-band top and 3.24 eV below the conduction-band bottom. (+2/−2) isn't settled, and came out 2.15 eV above the valence-band top and 2.31 eV below the conduction-band bottom. It takes more than one electron at once (negative U), and there the charge +1 lies 0.06 eV higher, 0 lies 0.07 eV higher and −1 lies 0.15 eV higher.", "At a charge of −6, its 6 nearest O (at first 1.92 Å away) move about 0.25 Å outwards. At a charge of −2, one O atom nearby moves 1.5 Å towards the site, and then has 2 O at 1.46 to 1.49 Å. At a charge of +2, one O atom nearby moves 1.5 Å, and then has 2 O at 1.46 to 1.50 Å, while one other O atom moves 1.5 Å, and 6 atoms have between them formed 4 O–O bonds of 1.46 to 1.50 Å. At a charge of +3, with one unpaired electron and 87% of the atoms' spin on five O, one O atom nearby moves 1.8 Å, into the empty site, and then has 2 O at 1.41 Å, while one other O atom moves 1.8 Å, and 6 atoms have between them formed 4 O–O bonds of 1.41 Å. At a charge of +4, with two unpaired electrons and 96% of the atoms' spin on six O, one O atom nearby moves 1.9 Å, into the empty site, and then has 2 O at 1.36 Å, while one other O atom moves 1.9 Å, and 6 atoms have between them formed 4 O–O bonds of 1.36 Å.", "At a charge of +1, HSE06 leaves a force of 1.7 eV/Å, net of any in the perfect cell, on an atom of a localised state that misses being stable by 0.06 eV, so that state might gain up to some tenths of an eV by relaxing. With self-interaction taken out, the study in r²SCAN traps a hole 2.90 eV from the valence-band top, at a charge of −5. Methods can differ by half an eV or more on such a carrier, even on one structure.", "At a charge of +4, 0 and −5 at least one starting structure didn't settle, or rearranged the whole cell, and is left out. At a charge of −4 or above, the vacancy's holes can bond the anions around it in many ways. So further starting structures brought those anions together, or moved one towards the empty site. The most promising new structures, if any, were also relaxed in r²SCAN, and count where it finds them clearly lower. A still lower one isn't ruled out. At a charge of −6 the correction for the cell's size is 5.8 eV. It takes the charge as a point, and hasn't been tested here at so high a charge, so what rests on that state is less sure than usual.", "In the study in r²SCAN, the last hole at a charge of +4 is bound hardly more deeply, if at all, than one that traps itself in the perfect crystal, which gains 0.57 eV with its self-interaction avoided. So it may belong or pass to the host, and that charge may not be stable. In such a compound of W, HSE06's gap may be too wide as well as too narrow, and the levels' depths err with it.", "Separate calculations, on this crystal or similar ones, suggest that, at a charge of −3, −4, −5 or −6, the vacancy may have a lower structure than this search found, in which an atom of another element has left its own site for the empty one. So the values that this is estimated to change most aren't given, and others may be off by some tenths of an eV. The other values and notes are for the structures that were found, which may persist behind a barrier that wasn't calculated."]}, "run_times": {"this_property": ["Our DFT code, HSE06 single point with band energies (10 atoms, 4×4×4 k-mesh, bands at 5 k-points): 20 s on 16 vCPUs (AMD EPYC).", "Our DFT code, r²SCAN single point with band energies (10 atoms, 6×6×6 k-mesh, bands at 4 k-points): 6 s on 4 vCPUs (AMD EPYC).", "Our DFT code, r²SCAN DFPT Γ-point phonons, permittivity and Born charges with their ground state (10 atoms, 4×4×4 k-mesh, further k-points of its own for the field's response): 9 s on 16 vCPUs (AMD EPYC).", "pydefect, finite-size charge corrections, 117 runs: 1 to 4 s each on 4 vCPUs, summing to 4.9 min.", "Its runs, timed or not, include those on the perfect crystal, and the semilocal search for the defect's structures."]}}